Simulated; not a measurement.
{"film": "amorphous In–Ga–Zn oxide (In:Ga:Zn = 3:1:2)", "defect": "one H in an oxygen vacancy", "method": "Plane-wave PAW DFT in VASP 6.6.1, with the potentials In_d, Ga_d_GW, Zn, O and H, at 450 eV, in a periodic amorphous cell of about 72 metal atoms, made self-consistent at the one k-point (¼, ¼, ¼). Each run begins with a rough one in PBEsol, which in a charged cell gives a BRMIX warning, as it starts from neutral atoms. Every run is a single point at a structure that r²SCAN relaxed in our DFT code, in a cell that a learned potential had quenched. A defect's structure is a minimum from a search about one site. It needn't be the lowest there, nor its charge the stable one. The cell has one defect for about 100 O, and a uniform background cancels any charge. Its O are matched to the perfect film's by the least movement, which also names any vacant site, and a distance from the defect is from the nearest of that site and its H. r²SCAN and LAK are meta-GGAs, and HSE06 is a screened hybrid. A shift is a core electron's binding energy, as XPS sees it, less its element's mean in the perfect cell. An initial-state shift has no hole, and is that of the depth of r²SCAN's 1s level, for the metals too. A shift with the hole comes from the cost in total energy of taking an electron from one atom's O 1s, In 3d, Ga 2p or Zn 2p shell and out of the cell, while the valence electrons relax, without spin, and the atoms and the other core electrons are held. That cost less the 1s level's depth is set against its mean over eight O, or two atoms of that metal, drawn at random from the perfect cell, and the difference is added to the initial-state shift. A defect's cell is aligned with the perfect one on the levels of the half of the atoms that lie furthest from the defect. The atoms described are any hydroxyl's O, the nearest metal to any H on metal and, where electrons are trapped, the nearby metal or pair of metals whose spheres gain most s electrons in r²SCAN. Beside an H, those must also match the metals that hold the electrons in our DFT code. If that leaves no O or no metal, the most changed one is added, which is that within 4 Å whose 1s level the defect moves most, up or down. In, Ga and Zn count as bonded to O within 2.65, 2.35 and 2.5 Å, and to H within 2.45, 2.2 and 2.25, and H to O within 1.3.", "film's_making": "The film is modelled by 7 cubic, periodic and stoichiometric cells of 168 atoms, with no surface and no hydrogen of their own. A learned potential cooled each from a melt, at 10 K/ps from 1,900 to 700 K, at no pressure. 1 more of this film's cells was dropped for beginning to crystallise. r²SCAN relaxed the cells to zero pressure, though a cube keeps a shear stress of about 1 GPa, and aged them: it put a vacancy (neutral, and +2) or a proton at each O, or a hydride beside each metal atom, relaxed, undid that and relaxed again, and kept any form that was over 0.04 eV lower with no O–O or metal–metal bond. A wider search can still find lower ones. A sputtered or ALD film isn't made so, and its structure may differ.", "known_errors": "An initial-state shift can have the wrong sign beside a defect: in our first 450 or so defects, r²SCAN's hole added 0.4 to 1.0 eV at a hydroxyl, and took 0.3 to 1.0 eV from a metal with trapped electrons, 0.2 ± 0.1 from a hydride's metal and 0.1 ± 0.2 from an O beside a vacancy. Beside a charged defect that was alone, with no free carriers, the shifts would be roughly 0.2 eV higher for each positive charge and lower for each negative one, which can be 100% of them, and that isn't added. The few drawn atoms leave the zero of the shifts with a hole unsure by about 0.04 eV, or 8% of a shift of 0.5 eV. In five defects' cells, a cutoff of 600 eV or four k-points moved r²SCAN's shifts by at most 0.01 eV, or 2% of their mean size. Between gases, such shifts were within about 5% of those of PySCF with all electrons, though each metal had only two or three gases. No larger cell was tried, and no second code has repeated a film.", "lab_check": "Against hydroxyls' measured O 1s shifts in eight crystalline hydroxides and oxyhydroxides, r²SCAN's were 14% (0.16 eV) off on average, mostly too small, which passes our bar of 25%. LAK's and HSE06's were 12% off. In amorphous InGaZnO₄, ZnGa₂O₄ and ZnAl₂O₄, seven separations of O 1s from a metal's line, less the same in that metal's own oxide, were 92% (0.23 eV) off in r²SCAN, which misses that bar, though the sources themselves scatter by 0.1 to 0.3 eV. The shifts of metal–metal bonds in GaSe and InSe had the right sign and were 33% too small, but are too few for a test. No shift at a vacancy or a hydride was checked.", "series": "XPS shifts: single H atoms in oxygen vacancies in amorphous In–Ga–Zn oxide (In:Ga:Zn = 3:1:2)", "cell": {"name": "cell 1, site 154", "atoms_with_no_defect": "In36 Ga12 Zn24 O96", "side_Å": 12.97, "film's_density_g/cm³": 6.19}, "charge": "−1", "hydrogen_is": "H on metal", "metals_about_the_vacant_site_in_the_perfect_film": "InGaZn2", "atoms_within_4_Å_of_the_defect_or_described_below,_by_their_numbers_in_this_cell,_xyz_in_Å": "the vacant site: -0.03 -0.25 -0.10; H 167: 0.00 0.00 0.00; Ga 41: 0.95 0.58 1.32; Zn 68: -0.51 1.21 -1.21; Zn 52: -1.75 -1.59 0.96; O 74: -0.34 1.47 2.26; O 161: 2.15 1.66 0.39; O 89: 1.15 1.64 -2.21; O 83: -2.55 -1.82 -0.79; O 76: -0.65 -3.07 1.08; O 128: -0.77 3.02 -0.39; O 144: 1.88 -0.43 2.53; In 17: 2.57 -1.87 -0.98; O 105: -1.92 1.13 -2.43; Ga 47: 2.73 1.38 -1.36; O 110: 0.96 -3.21 -1.33; O 160: -2.69 -0.49 2.22; O 112: -0.82 -1.75 -3.19; In 10: -1.20 -3.22 -1.77; Zn 54: 1.09 -3.73 0.59; Zn 49: -0.42 3.34 1.68; O 96: 3.59 -0.19 -1.74", "about_this_form": ["A wider search in r²SCAN has since found a lower form at this site and charge.", "In r²SCAN this form's highest filled level lies over the conduction edge or within 0.3 eV of it, so in a larger cell the band may take its electrons.", "The perfect film here is a lower form of the cell, to which the search for this defect led, though the drawn atoms are the first form's.", "Its H is bonded as at charge +1, and metals nearby trap the two further electrons. Except in Ga-rich films with no In, such forms nearly always lie over their site's form at +1 in HSE06, even with the Fermi level at the conduction edge."], "atoms": [{"line": "O 1s of atom 112", "is": "the most changed O within 4 Å", "neighbours_(and_how_many_O_each_metal_has)": "Zn at 1.95 Å (4 O), In at 2.04 Å (5 O), In at 2.08 Å (5 O)", "from_the_defect_Å": 3.53, "in_the_perfect_film": "Zn at 2.03 Å (5 O), In at 2.13 Å (6 O), In at 2.20 Å (6 O), In at 2.21 Å (6 O)", "moved_from_there_Å": 0.2, "initial-state_shift_in_r²SCAN_eV": -0.54, "of_which_the_change_from_the_perfect_film_eV": -0.75, "shift_with_the_hole_eV": {"r²SCAN": -0.5, "LAK": -0.51, "HSE06": -0.54}}, {"line": "Ga 2p of atom 41", "is": "the nearest metal to an H on metal", "neighbours": "O at 1.82, 1.83 and 1.86 Å; H at 1.73 Å; nearest metal Zn at 2.99 Å", "from_the_defect_Å": 1.73, "in_the_perfect_film": "O at 1.85, 1.85, 1.87 and 1.89 Å; nearest metal Ga at 3.13 Å", "moved_from_there_Å": 0.17, "initial-state_shift_in_r²SCAN_eV": 0.74, "of_which_the_change_from_the_perfect_film_eV": 0.53, "shift_with_the_hole_eV": {"r²SCAN": 0.53, "LAK": 0.5, "HSE06": 0.58}}, {"line": "In 3d of atom 17", "is": "a metal with a share of the trapped electrons", "neighbours": "O at 2.11, 2.13 and 2.17 Å; nearest metal In at 2.80 Å", "from_the_defect_Å": 3.19, "in_the_perfect_film": "O at 2.16, 2.18, 2.20, 2.23, 2.23 and 2.39 Å; nearest metal Ga at 2.93 Å", "moved_from_there_Å": 2.06, "s_electrons_gained_in_r²SCAN": 0.24, "initial-state_shift_in_r²SCAN_eV": 0.4, "of_which_the_change_from_the_perfect_film_eV": 0.19, "shift_with_the_hole_eV": {"r²SCAN": -0.17, "LAK": -0.21, "HSE06": -0.19}}], "other_atoms_within_4_Å": {"columns": "the atom (and its neighbours), its distance from the defect in Å, its initial-state shift in r²SCAN, and the change in that from the perfect film, in eV", "rows": ["Zn 68 (3 O and 1 H, was 4 O) 1.79 0.69 0.65", "Zn 52 (3 O, was 4 O) 2.43 0.82 0.67", "O 74 (InGaZn) 2.71 0.25 0.10", "O 161 (InGa2) 2.75 0.53 0.27", "O 89 (Ga2Zn, was InGa2) 2.98 0.26 0.17", "O 83 (InGaZn, was In2GaZn) 3.05 0.10 -0.10", "O 76 (InZn2) 3.12 -0.57 0.20", "O 128 (InGaZn2) 3.15 0.53 0.07", "O 144 (In3Ga) 3.18 0.25 -0.07", "O 105 (In2Zn) 3.30 -0.59 0.12", "Ga 47 (4 O) 3.35 0.11 0.18", "O 110 (In2Zn2) 3.36 0.11 0.03", "O 160 (In2Zn2) 3.52 0.83 0.16", "In 10 (5 O, was 6 O) 3.60 -0.19 -0.19", "Zn 54 (4 O) 3.73 -0.02 0.25", "Zn 49 (4 O) 3.76 -0.04 0.15", "O 96 (In2Ga, was InGaZn) 3.98 -0.11 0.04"]}, "initial-state_shifts_in_r²SCAN_of_the_cell's_95_O": {"mean_change_from_the_perfect_film_of_the_12_within_4_Å_eV": 0.02, "greatest_eV": {"here": 0.83, "at_the_same_sites_in_the_perfect_film": 0.67}, "number_over_+0.8_eV": {"here": 1, "at_the_same_sites_in_the_perfect_film": 0}}, "rough_addition_to_the_shifts_beside_the_defect_if_it_were_alone,_with_no_background_or_free_carriers,_as_a_point_charge_in_the_film's_calculated_static_permittivity_eV": -0.19, "mean_seconds_for_one_hole_on_16_vCPUs,_with_the_last_two_starting_from_r²SCAN's_orbitals": {"the start in PBEsol": 284, "r²SCAN": 473, "LAK": 698, "HSE06": 3102}, "run_times": ["r²SCAN ground state, with core levels and field gradients, in VASP, 2 runs (168 atoms): 655 to 1,114 s each on 16 vCPUs (AMD EPYC).", "single points with a core hole in r²SCAN, then LAK, then HSE06, in VASP, 3 runs (168 atoms): 3,969 to 5,722 s each on 16 vCPUs (AMD EPYC).", "LAK ground state, with core levels and field gradients, in VASP (168 atoms): 519 s on 16 vCPUs (AMD EPYC).", "HSE06 ground state, with core levels and field gradients, in VASP (168 atoms): 2,228 s on 16 vCPUs (AMD EPYC)."]}